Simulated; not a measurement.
{"formula": "Ba2SrRhO6", "space_group": "C2/m", "property": "lattice thermal conductivity", "of": {"temperature_K": 600}, "method": {"name": "the phonons' Boltzmann equation by relaxation times, with three-phonon and isotope scattering but none by spins, and wave-like tunnelling between branches, on forces from r²SCAN", "program": "The DFT code and phono3py 4.13, with our own scripts for the force constants", "known_error": "In our tests near 300 K, some in PBEsol, crystals that were too anharmonic for this method or had imaginary modes came out at 0.3 to 4 times the measured value."}, "notes": ["The crystal is taken as perfectly ordered, and any mixing of its elements on one kind of site, as in a solid solution, would usually lower the conductivity, and greatly if their masses differ widely.", "An element's sites are numbered in the order in which the structure lists them.", "Wavevectors q are in the reciprocal axes of the conventional cell.", "The remaining notes are on the crystal's structure and ground state.", "r²SCAN can choose the wrong magnetic order, or give one to a crystal that really has none."], "caution": "Some of these results are doubtful; see the notes after them.", "values": {"conductivity_W_per_m_K": null}, "structure": {"cell": {"a": 10.387, "b": 5.984, "c": 6.109, "beta": 125.04}, "sites": [["Ba", "4i", 0.2468, 0, 0.7417], ["Sr", "2a", 0, 0, 0], ["Rh", "2d", 0, 0.5, 0.5], ["O", "4i", 0.2793, 0, 0.2175], ["O", "8j", 0.0343, 0.2732, 0.3149]], "relaxed_in": "r²SCAN", "starting_structure": "a calculated one from the Alexandria database"}, "ground_state": {"method": "r²SCAN", "program": "dft", "energy_above_hull_meV_per_atom": 0, "magnetic_order": "antiferromagnetic"}, "notes_on_the_results": {"notes": ["The conductivity isn't settled, since the fitted force constants give imaginary phonons, among them one of 5i cm⁻¹ at q = (2/3, 0, 0) (in the Brillouin zone of C2/m), moving the atoms mostly along b, with 58% of its kinetic energy on Ba and 35% on O (33% on O2), which may be the fit's error or a real instability.", "With the imaginary modes simply left out, phono3py gives 0.85 W/(m K) at 600 K, as a mean over directions, with principal values from 0.83 to 0.88. That is by relaxation times and tunnelling, and without four-phonon scattering. It may be far off, and counts as no value. In our test in DFT, five real crystals with modes of up to 110i cm⁻¹ came out at 0.3 to 1.9 times their measured conductivities.", "The forces are those of the antiferromagnetic state that was calculated, at 0 K. Its spins then have less symmetry than the crystal, so the fit averages the force constants over their domains, and misses the harmonic forces by 2.3%. Heat that the spins carry is left out, and so is their scattering of phonons. That scattering would lower the lattice's part, above all where the spins are disordered. In our test at 300 K, MnF₂, MnO and MnTe, and NiO and Fe₂O₃ with a U, came out at 0.7 to 1.4 times their measured conductivities, but Cr₂O₃ at 3.4 times.", "In its harmonic spectrum, by frozen waves, a mode at Γ or on the zone's boundary is too soft, beside the calculation's noise, to be sure of its frequency or that it's real.", "The remaining notes are on the crystal's structure and ground state.", "The crystal's relaxation began in space group P2_1/c with 20 atoms in the primitive cell, and ended within 0.03 Å of the higher symmetry of space group C2/m.", "In its magnetic order, a distortion shifts atoms by up to 0.01 Å, which is averaged out in the structure that is given.", "Without a U, the gap in r²SCAN of a compound with moments on an open d shell can be several times too narrow.", "The ground state leaves out spin–orbit coupling, which is strong on Rh, and can change or remove the moments, and with them the order and any gap."]}, "run_times": {"this_property": ["Drawing of randomly displaced supercells: 4 s on 4 vCPUs (AMD EPYC).", "r²SCAN single point, 40 runs (spin-polarised): from 35 s (120 atoms, 4 k-points) to 4.1 min (200 atoms, 2×2×2 k-mesh) on 16 vCPUs (AMD EPYC), summing to 61 min.", "PBEsol+U single point, 8 runs (40 atoms, spin-polarised): from 15 s (16 k-points) to 82 s (96 k-points) on 16 vCPUs (AMD EPYC), summing to 4.0 min.", "PBEsol+U search for the lowest filling of the orbitals (40 atoms, 4 k-points, spin-polarised, light settings): 20 s on 4 vCPUs (AMD EPYC).", "PBEsol+U relaxation (40 atoms, 36 k-points, spin-polarised, 8 steps): 68 s on 16 vCPUs (AMD EPYC).", "PBEsol+U single point with band energies, 3 runs (40 atoms, 72 k-points, spin-polarised): from 51 s (bands at 15 k-points) to 2.2 min (bands at 148 k-points) on 16 vCPUs (AMD EPYC), summing to 4.1 min.", "PBEsol+U DFPT permittivity and Born charges with their ground state (40 atoms, 72 k-points, further k-points of its own for the field's response, spin-polarised): 7.8 min on 16 vCPUs (AMD EPYC).", "phono3py, harmonic phonons, after a fit of force constants to given forces (10 atoms, 990 q-points): 69 s on 16 vCPUs (AMD EPYC).", "phono3py, phonon Boltzmann transport by relaxation times with three-phonon scattering, after a fit of force constants to given forces (10 atoms, 990 q-points): 4.1 min on 16 vCPUs (AMD EPYC).", "Together these used 22 vCPU-hours."]}}